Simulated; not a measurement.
{"material": "Au(111) on Si-ended Mo₅Si₃(110) (W₅Si₃ structure)", "family": "metal films on silicides and a germanide", "design": {"metal": "Au(111)", "substrate": "Mo5Si3(110):Si"}, "interface": "Au(111) on Si-ended Mo₅Si₃(110) (W₅Si₃ structure)", "metal_structure": "fcc", "model": "A clean film on a clean face, at 0 K. It is strained to a common cell with at least six of its atoms to a layer, and never to a smaller one or a multiple of that, even where the two lattices match, so it usually meets the face at many different sites. The work of adhesion is the work to part them, or twice the metal's surface energy if that is less. The contact angle follows from it by the Young–Dupré equation.", "method": "r²SCAN+rVV10 with PAW at 450 eV, in the DFT code. The learned potential PET-MAD searched for the face's reconstruction and the film's placing, and DFT relaxed the lowest that it found, with the ceramic's lower half held and the film's outer layers rigid. There is no dipole correction. Each material's crystal and surface energy, and an insulator's band edges, were calculated once beforehand, and aren't among this design's timed runs.", "check_against_measurements": {"summary": "No measurement of wetting was found for these crystals, so the values are unchecked. On insulating oxides and halides, the same method's changes were 0.73 J/m² off, against 0.84 for predicting none.", "properties": {}}, "warnings": ["This face's ending names its highest atoms, or an ionic crystal's highest cation, which needn't make up its whole outer plane."], "work_of_adhesion_J_per_m2": 2.29, "work_to_part_J_per_m2": 2.29, "work_to_part_before_sides_relax_J_per_m2": 2.86, "work_to_part_by_PET_MAD_J_per_m2": 1.77, "given_back_as_sides_relax_J_per_m2": {"film": 0.49, "ceramic": 0.08}, "contact_angle_degrees": 30, "metal_surface_energy_J_per_m2": 1.22, "ceramic_surface_energy_mean_of_both_faces_J_per_m2": 2.82, "first_layer_above_highest_ceramic_atom_angstrom": 1.61, "first_layer_to_nearest_ceramic_atom": {"Au–Mo": {"least_angstrom": 2.9, "mean_angstrom": 3.19, "film_atoms": 18, "film_atoms_near_the_least": 12, "near_means_within_angstrom": 0.35}, "Au–Si": {"least_angstrom": 2.38, "mean_angstrom": 2.64, "film_atoms": 18, "film_atoms_near_the_least": 14, "near_means_within_angstrom": 0.35}}, "in_the_top_angstrom_of_a_cell_of_the_bare_face": "3 Si", "area_angstrom2": 133.0, "film_principal_strains": [0.0434, -0.0275], "angle_as_laid_between_film_shortest_in_plane_bond_and_face_shortest_repeat_degrees": 31.8, "k_mesh": [5, 1, 1], "crystals": ["Mo₅Si₃ is indexed in I4/mcm, with a = 9.626 Å, c = 4.884 Å, as DFT relaxed it. It started from the Crystallography Open Database's entry 1537674, which PET-MAD relaxed first."], "structure_relaxed_by_PET_MAD": {"cell_angstrom": [[1.649, 4.597, 0.0], [-25.628, 9.194, 0.0], [0.0, 0.0, 32.734]], "elements": ["Mo", "Mo", "Mo", "Mo", "Mo", "Mo", "Mo", "Mo", "Si", "Si", "Si", "Si", "Mo", "Mo", "Mo", "Mo", "Mo", "Mo", "Mo", "Mo", "Mo", "Mo", "Mo", "Mo", "Mo", "Mo", "Mo", "Mo", "Si", "Si", "Si", "Si", "Si", "Si", "Si", "Si", "Mo", "Mo", "Mo", "Mo", "Mo", "Mo", "Mo", "Mo", "Si", "Si", "Si", "Si", "Mo", "Mo", "Mo", "Mo", "Mo", "Mo", "Mo", "Mo", "Si", "Si", "Si", "Si", "Si", "Si", "Si", "Si", "Mo", "Mo", "Mo", "Mo", "Mo", "Mo", "Mo", "Mo", "Si", "Si", "Si", "Si", "Mo", "Mo", "Mo", "Mo", "Mo", "Mo", "Mo", "Mo", "Mo", "Mo", "Mo", "Mo", "Mo", "Mo", "Mo", "Mo", "Si", "Si", "Si", "Si", "Si", "Si", "Si", "Si", "Mo", "Mo", "Mo", "Mo", "Mo", "Mo", "Mo", "Mo", "Si", "Si", "Si", "Si", "Mo", "Mo", "Mo", "Mo", "Mo", "Mo", "Mo", "Mo", "Si", "Si", "Si", "Si", "Si", "Si", "Si", "Si", "Au", "Au", "Au", "Au", "Au", "Au", "Au", "Au", "Au", "Au", "Au", "Au", "Au", "Au", "Au", "Au", "Au", "Au", "Au", "Au", "Au", "Au", "Au", "Au", "Au", "Au", "Au", "Au", "Au", "Au", "Au", "Au", "Au", "Au", "Au", "Au", "Au", "Au", "Au", "Au", "Au", "Au", "Au", "Au", "Au", "Au", "Au", "Au", "Au", "Au", "Au", "Au", "Au", "Au", "Au", "Au", "Au", "Au", "Au", "Au", "Au", "Au", "Au", "Au", "Au", "Au", "Au", "Au", "Au", "Au", "Au", "Au"], "positions_angstrom": [[-1.212, 3.029, 5.73], [-6.794, 7.626, 5.73], [-14.026, 7.626, 5.73], [-19.608, 12.222, 5.73], [-3.547, 3.866, 5.73], [-9.129, 8.463, 5.73], [-16.36, 8.463, 5.73], [-21.943, 13.059, 5.73], [-1.554, 5.746, 5.5], [-8.786, 5.746, 5.5], [-14.368, 10.342, 5.5], [-21.6, 10.342, 5.5], [-5.452, 1.956, 6.611], [-11.035, 6.553, 6.611], [-18.266, 6.553, 6.611], [-23.848, 11.149, 6.611], [0.694, 4.938, 6.611], [-6.537, 4.938, 6.611], [-12.12, 9.535, 6.611], [-19.351, 9.535, 6.611], [-2.796, 2.285, 7.953], [-8.378, 6.882, 7.953], [-15.61, 6.882, 7.953], [-21.192, 11.478, 7.953], [-1.962, 4.61, 7.953], [-9.193, 4.61, 7.953], [-14.776, 9.206, 7.953], [-22.007, 9.206, 7.953], [-0.226, 2.675, 7.956], [-5.808, 7.272, 7.956], [-13.04, 7.272, 7.956], [-18.622, 11.868, 7.956], [-4.532, 4.22, 7.956], [-10.115, 8.817, 7.956], [-17.346, 8.817, 7.956], [-22.928, 13.413, 7.956], [-0.942, 0.338, 9.276], [-6.524, 4.935, 9.276], [-13.756, 4.935, 9.276], [-19.338, 9.532, 9.276], [-3.816, 6.557, 9.277], [-11.048, 6.557, 9.277], [-16.63, 11.154, 9.277], [-23.861, 11.154, 9.277], [-3.203, 1.149, 10.231], [-8.786, 5.746, 10.231], [-16.017, 5.746, 10.231], [-21.6, 10.343, 10.231], [-3.667, 3.909, 10.335], [-9.249, 8.506, 10.335], [-16.481, 8.506, 10.335], [-22.063, 13.103, 10.335], [-1.091, 2.986, 10.335], [-8.322, 2.986, 10.335], [-13.905, 7.582, 10.335], [-21.136, 7.582, 10.335], [0.412, 1.149, 11.35], [-5.17, 5.746, 11.35], [-12.402, 5.746, 11.35], [-17.984, 10.343, 11.35], [1.237, 3.448, 11.35], [-5.995, 3.448, 11.35], [-11.577, 8.044, 11.35], [-18.808, 8.044, 11.35], [-1.928, 0.686, 12.359], [-7.512, 5.28, 12.351], [-14.741, 5.291, 12.367], [-20.319, 9.888, 12.381], [-4.481, 1.598, 12.349], [-10.063, 6.198, 12.358], [-17.293, 6.207, 12.378], [-22.872, 10.802, 12.364], [-2.381, 3.442, 12.453], [-9.613, 3.441, 12.453], [-15.196, 8.05, 12.466], [-22.419, 8.047, 12.466], [-4.64, 4.252, 13.383], [-11.87, 4.254, 13.393], [-17.45, 8.86, 13.437], [-24.677, 8.856, 13.416], [-0.12, 2.633, 13.391], [-7.351, 2.63, 13.383], [-12.936, 7.237, 13.414], [-20.162, 7.239, 13.435], [-1.98, 4.564, 14.765], [-9.206, 4.562, 14.765], [-14.769, 9.2, 14.78], [-22.013, 9.206, 14.78], [-2.808, 2.281, 14.747], [-8.372, 6.871, 14.748], [-15.593, 6.903, 14.779], [-21.193, 11.508, 14.78], [-1.049, 0.368, 14.758], [-6.63, 4.958, 14.74], [-13.843, 4.98, 14.769], [-19.434, 9.581, 14.809], [-5.365, 1.911, 14.741], [-10.943, 6.511, 14.761], [-18.172, 6.532, 14.808], [-23.762, 11.134, 14.768], [-0.169, 2.644, 16.095], [-7.37, 2.635, 16.095], [-12.909, 7.25, 16.171], [-20.189, 7.262, 16.173], [-4.626, 4.243, 16.098], [-10.177, 8.831, 16.101], [-17.419, 8.863, 16.177], [-23.043, 13.485, 16.173], [-2.433, 3.391, 17.126], [-9.602, 3.368, 17.126], [-15.15, 8.04, 17.049], [-22.463, 8.073, 17.052], [-4.518, 1.576, 17.124], [-10.012, 6.199, 17.131], [-17.252, 6.215, 17.204], [-22.927, 10.822, 17.158], [-1.973, 0.718, 17.124], [-7.504, 5.239, 17.119], [-14.697, 5.275, 17.157], [-20.356, 9.924, 17.206], [1.082, 3.542, 18.111], [-5.9, 3.43, 18.133], [-11.383, 8.059, 18.203], [-18.814, 8.092, 18.16], [0.258, 1.289, 18.212], [-5.263, 5.794, 18.13], [-12.223, 5.719, 18.12], [-17.966, 10.382, 18.161], [-2.918, 9.713, 20.339], [-2.366, 7.014, 19.94], [-5.745, 10.82, 19.927], [-5.24, 7.948, 20.337], [-8.516, 11.615, 20.06], [-7.754, 8.993, 19.338], [-12.031, 12.17, 19.135], [-11.249, 9.626, 20.312], [-14.715, 13.148, 19.181], [-14.144, 10.302, 19.838], [-17.451, 14.251, 20.272], [-16.773, 11.406, 20.273], [-20.173, 15.077, 19.842], [-19.565, 12.312, 19.189], [-22.852, 16.401, 20.314], [-22.253, 13.251, 19.15], [-25.932, 18.117, 19.335], [-25.351, 15.102, 20.045], [-4.035, 6.585, 22.594], [-1.754, 8.304, 22.442], [-7.068, 7.61, 22.426], [-4.752, 9.439, 22.588], [-9.84, 8.546, 22.481], [-7.613, 10.345, 22.364], [-12.805, 9.57, 22.531], [-10.506, 11.38, 22.426], [-15.481, 10.477, 22.504], [-13.285, 12.366, 21.788], [-18.48, 11.535, 22.499], [-16.072, 13.262, 22.498], [-21.211, 12.607, 21.836], [-19.058, 14.356, 22.497], [-23.98, 13.628, 22.425], [-21.708, 15.358, 22.534], [-26.863, 14.668, 22.354], [-24.642, 16.466, 22.474], [-3.568, 8.081, 24.867], [-2.969, 5.272, 24.867], [-6.416, 9.103, 24.867], [-5.817, 6.294, 24.867], [-9.264, 10.124, 24.867], [-8.664, 7.315, 24.867], [-12.111, 11.146, 24.867], [-11.512, 8.336, 24.867], [-14.958, 12.167, 24.867], [-14.359, 9.358, 24.867], [-17.806, 13.189, 24.867], [-17.207, 10.38, 24.867], [-20.654, 14.21, 24.867], [-20.054, 11.401, 24.867], [-23.501, 15.232, 24.867], [-22.902, 12.422, 24.867], [-26.349, 16.253, 24.867], [-25.749, 13.444, 24.867], [-3.019, 9.613, 27.234], [-2.42, 6.804, 27.234], [-5.866, 10.635, 27.234], [-5.267, 7.826, 27.234], [-8.714, 11.656, 27.234], [-8.115, 8.847, 27.234], [-11.561, 12.678, 27.234], [-10.962, 9.869, 27.234], [-14.409, 13.699, 27.234], [-13.81, 10.89, 27.234], [-17.256, 14.721, 27.234], [-16.657, 11.912, 27.234], [-20.104, 15.742, 27.234], [-19.505, 12.933, 27.234], [-22.952, 16.764, 27.234], [-22.352, 13.955, 27.234], [-25.799, 17.785, 27.234], [-25.2, 14.976, 27.234]]}, "structure_relaxed_by_DFT": {"cell_angstrom": [[1.649, 4.597, 0.0], [-25.628, 9.194, 0.0], [0.0, 0.0, 32.734]], "elements": ["Mo", "Mo", "Mo", "Mo", "Mo", "Mo", "Mo", "Mo", "Si", "Si", "Si", "Si", "Mo", "Mo", "Mo", "Mo", "Mo", "Mo", "Mo", "Mo", "Mo", "Mo", "Mo", "Mo", "Mo", "Mo", "Mo", "Mo", "Si", "Si", "Si", "Si", "Si", "Si", "Si", "Si", "Mo", "Mo", "Mo", "Mo", "Mo", "Mo", "Mo", "Mo", "Si", "Si", "Si", "Si", "Mo", "Mo", "Mo", "Mo", "Mo", "Mo", "Mo", "Mo", "Si", "Si", "Si", "Si", "Si", "Si", "Si", "Si", "Mo", "Mo", "Mo", "Mo", "Mo", "Mo", "Mo", "Mo", "Si", "Si", "Si", "Si", "Mo", "Mo", "Mo", "Mo", "Mo", "Mo", "Mo", "Mo", "Mo", "Mo", "Mo", "Mo", "Mo", "Mo", "Mo", "Mo", "Si", "Si", "Si", "Si", "Si", "Si", "Si", "Si", "Mo", "Mo", "Mo", "Mo", "Mo", "Mo", "Mo", "Mo", "Si", "Si", "Si", "Si", "Mo", "Mo", "Mo", "Mo", "Mo", "Mo", "Mo", "Mo", "Si", "Si", "Si", "Si", "Si", "Si", "Si", "Si", "Au", "Au", "Au", "Au", "Au", "Au", "Au", "Au", "Au", "Au", "Au", "Au", "Au", "Au", "Au", "Au", "Au", "Au", "Au", "Au", "Au", "Au", "Au", "Au", "Au", "Au", "Au", "Au", "Au", "Au", "Au", "Au", "Au", "Au", "Au", "Au", "Au", "Au", "Au", "Au", "Au", "Au", "Au", "Au", "Au", "Au", "Au", "Au", "Au", "Au", "Au", "Au", "Au", "Au", "Au", "Au", "Au", "Au", "Au", "Au", "Au", "Au", "Au", "Au", "Au", "Au", "Au", "Au", "Au", "Au", "Au", "Au"], "positions_angstrom": [[-1.212, 3.029, 5.73], [-6.794, 7.626, 5.73], [-14.026, 7.626, 5.73], [-19.608, 12.222, 5.73], [-3.547, 3.866, 5.73], [-9.129, 8.463, 5.73], [-16.36, 8.463, 5.73], [-21.943, 13.059, 5.73], [-1.554, 5.746, 5.5], [-8.786, 5.746, 5.5], [-14.368, 10.342, 5.5], [-21.6, 10.342, 5.5], [-5.452, 1.956, 6.611], [-11.035, 6.553, 6.611], [-18.266, 6.553, 6.611], [-23.848, 11.149, 6.611], [0.694, 4.938, 6.611], [-6.537, 4.938, 6.611], [-12.12, 9.535, 6.611], [-19.351, 9.535, 6.611], [-2.796, 2.285, 7.953], [-8.378, 6.882, 7.953], [-15.61, 6.882, 7.953], [-21.192, 11.478, 7.953], [-1.962, 4.61, 7.953], [-9.193, 4.61, 7.953], [-14.776, 9.206, 7.953], [-22.007, 9.206, 7.953], [-0.226, 2.675, 7.956], [-5.808, 7.272, 7.956], [-13.04, 7.272, 7.956], [-18.622, 11.868, 7.956], [-4.532, 4.22, 7.956], [-10.115, 8.817, 7.956], [-17.346, 8.817, 7.956], [-22.928, 13.413, 7.956], [-0.942, 0.338, 9.276], [-6.524, 4.935, 9.276], [-13.756, 4.935, 9.276], [-19.338, 9.532, 9.276], [-3.816, 6.557, 9.277], [-11.048, 6.557, 9.277], [-16.63, 11.154, 9.277], [-23.861, 11.154, 9.277], [-3.203, 1.149, 10.231], [-8.786, 5.746, 10.231], [-16.017, 5.746, 10.231], [-21.6, 10.343, 10.231], [-3.667, 3.909, 10.335], [-9.249, 8.506, 10.335], [-16.481, 8.506, 10.335], [-22.063, 13.103, 10.335], [-1.091, 2.986, 10.335], [-8.322, 2.986, 10.335], [-13.905, 7.582, 10.335], [-21.136, 7.582, 10.335], [0.412, 1.149, 11.35], [-5.17, 5.746, 11.35], [-12.402, 5.746, 11.35], [-17.984, 10.343, 11.35], [1.237, 3.448, 11.35], [-5.995, 3.448, 11.35], [-11.577, 8.044, 11.35], [-18.808, 8.044, 11.35], [-1.921, 0.682, 12.347], [-7.509, 5.282, 12.337], [-14.737, 5.289, 12.346], [-20.311, 9.884, 12.363], [-4.485, 1.603, 12.336], [-10.073, 6.201, 12.348], [-17.305, 6.211, 12.362], [-22.878, 10.804, 12.345], [-2.379, 3.445, 12.463], [-9.613, 3.446, 12.464], [-15.195, 8.056, 12.479], [-22.416, 8.053, 12.48], [-4.647, 4.253, 13.375], [-11.88, 4.258, 13.382], [-17.462, 8.867, 13.421], [-24.684, 8.86, 13.404], [-0.114, 2.631, 13.381], [-7.349, 2.628, 13.376], [-12.931, 7.238, 13.405], [-20.151, 7.237, 13.42], [-1.981, 4.566, 14.752], [-9.208, 4.566, 14.754], [-14.77, 9.202, 14.768], [-22.017, 9.208, 14.768], [-2.804, 2.284, 14.729], [-8.374, 6.877, 14.73], [-15.597, 6.906, 14.755], [-21.19, 11.508, 14.755], [-1.062, 0.374, 14.744], [-6.65, 4.962, 14.722], [-13.864, 4.991, 14.753], [-19.456, 9.587, 14.797], [-5.353, 1.902, 14.721], [-10.934, 6.51, 14.745], [-18.157, 6.526, 14.796], [-23.745, 11.13, 14.751], [-0.186, 2.646, 16.056], [-7.387, 2.632, 16.054], [-12.916, 7.246, 16.146], [-20.199, 7.264, 16.144], [-4.617, 4.231, 16.053], [-10.166, 8.822, 16.059], [-17.413, 8.858, 16.148], [-23.043, 13.474, 16.146], [-2.435, 3.394, 17.107], [-9.603, 3.368, 17.107], [-15.16, 8.036, 17.051], [-22.459, 8.06, 17.056], [-4.512, 1.574, 17.093], [-10.005, 6.189, 17.105], [-17.222, 6.212, 17.19], [-22.908, 10.821, 17.128], [-1.985, 0.718, 17.102], [-7.508, 5.24, 17.095], [-14.713, 5.289, 17.13], [-20.384, 9.94, 17.192], [1.086, 3.537, 18.066], [-5.909, 3.417, 18.079], [-11.383, 8.054, 18.175], [-18.816, 8.095, 18.129], [0.254, 1.286, 18.183], [-5.255, 5.776, 18.07], [-12.233, 5.721, 18.071], [-17.964, 10.385, 18.128], [-2.952, 9.687, 20.275], [-2.377, 6.996, 19.908], [-5.759, 10.796, 19.906], [-5.25, 7.915, 20.268], [-8.484, 11.621, 20.018], [-7.773, 8.976, 19.327], [-12.027, 12.188, 19.139], [-11.257, 9.625, 20.246], [-14.705, 13.165, 19.23], [-14.133, 10.313, 19.796], [-17.477, 14.237, 20.206], [-16.765, 11.382, 20.209], [-20.184, 15.089, 19.799], [-19.569, 12.33, 19.254], [-22.85, 16.393, 20.251], [-22.254, 13.266, 19.142], [-25.939, 18.101, 19.326], [-25.368, 15.112, 20.009], [-4.029, 6.583, 22.487], [-1.752, 8.286, 22.364], [-7.076, 7.601, 22.358], [-4.755, 9.437, 22.484], [-9.832, 8.555, 22.396], [-7.609, 10.333, 22.297], [-12.793, 9.566, 22.452], [-10.498, 11.395, 22.299], [-15.466, 10.472, 22.423], [-13.275, 12.345, 21.769], [-18.498, 11.554, 22.383], [-16.047, 13.265, 22.383], [-21.225, 12.606, 21.781], [-19.072, 14.365, 22.421], [-23.978, 13.642, 22.303], [-21.716, 15.363, 22.455], [-26.879, 14.655, 22.282], [-24.645, 16.469, 22.396], [-3.561, 8.088, 24.717], [-2.961, 5.279, 24.717], [-6.408, 9.11, 24.717], [-5.809, 6.301, 24.717], [-9.256, 10.131, 24.717], [-8.656, 7.322, 24.717], [-12.103, 11.153, 24.717], [-11.504, 8.344, 24.717], [-14.951, 12.174, 24.717], [-14.352, 9.365, 24.717], [-17.798, 13.196, 24.717], [-17.199, 10.387, 24.717], [-20.646, 14.217, 24.717], [-20.046, 11.408, 24.717], [-23.493, 15.239, 24.717], [-22.894, 12.43, 24.717], [-26.341, 16.26, 24.717], [-25.742, 13.451, 24.717], [-3.011, 9.621, 27.084], [-2.412, 6.812, 27.084], [-5.858, 10.642, 27.084], [-5.259, 7.833, 27.084], [-8.706, 11.664, 27.084], [-8.107, 8.854, 27.084], [-11.554, 12.685, 27.084], [-10.954, 9.876, 27.084], [-14.401, 13.707, 27.084], [-13.802, 10.898, 27.084], [-17.249, 14.728, 27.084], [-16.649, 11.919, 27.084], [-20.096, 15.75, 27.084], [-19.497, 12.94, 27.084], [-22.944, 16.771, 27.084], [-22.344, 13.962, 27.084], [-25.791, 17.793, 27.084], [-25.192, 14.984, 27.084]]}, "run_times": ["search of a film's placings with PET-MAD (200 atoms): 176 s on 16 vCPUs (AMD EPYC).", "r²SCAN+rVV10 relaxation of a slab (200 atoms): 228 s on 60 vCPUs (AMD EPYC).", "r²SCAN+rVV10 relaxation of a slab, 4 runs (72 to 128 atoms): 71 to 2,822 s each on 16 vCPUs (AMD EPYC, Intel Xeon)."]}